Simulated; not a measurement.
{"formula": "Co3S4", "space_group": "Fd-3m", "property": "relaxed structure and ground state", "method": {"name": "r²SCAN+D4", "program": "dft", "in_general": "The crystal is relaxed with density functional theory in a plane-wave PAW code, using r²SCAN+D4, with spin. That is r²SCAN, a meta-GGA functional, with the D4 correction for dispersion forces. DFT starts from a learned potential's guess (PET-MAD or PET-OMat) where that lies near the starting structure, and from the starting structure too where the guess goes far. A few collinear magnetic orders are tried wherever a moment survives, and the relaxation keeps the starting symmetry unless such an order lowers it. All this is at 0 K, for perfectly ordered crystals, without zero-point energy, spin–orbit coupling or a Hubbard U. D4 adds an attraction between pairs of atoms, whose strength goes by their elements, their numbers of neighbours and their estimated charges, and a term for triples. For many elements the pairs' strength can change abruptly with the number of neighbours, which put steps of up to 40 meV per atom in the energies of their measured crystals as we scaled the cells. Such steps turned up with Be, Na, Mg, K, Ca, Cr, Mn, Fe, Co, Ni, Rb, Sr, Tc, Ru, Pd, In, Sn, Cs, Ba, Eu, Re, Os, Tl and Pb, though seldom with some of them. Smaller ones, of up to about 7 meV per atom, also turned up with some of the other elements, most often Mo and W."}, "notes": ["The dispersion term of r²SCAN+D4 can change abruptly with an atom's number of neighbours. As we scaled measured crystals' cells, this put steps of up to 9 meV per atom in the energies of some with Co. We didn't check this crystal or its elements' references for such a step. One could make its cell and energy wrong."], "structure": {"origin_choice": 2, "cell": {"a": 9.406}, "sites": [["Co", "8a", 0.125, 0.125, 0.125], ["Co", "16d", 0.5, 0.5, 0.5], ["S", "32e", 0.2615, 0.2615, 0.2615]], "relaxed_in": "r²SCAN+D4", "starting_structure": "a measured one from the Crystallography Open Database", "before_relaxation": {"space_group": "Fd-3m", "origin_choice": 2, "cell": {"a": 9.401}, "sites": [["Co", "8a", 0.125, 0.125, 0.125], ["Co", "16d", 0.5, 0.5, 0.5], ["S", "32e", 0.26, 0.26, 0.26]]}}, "values": {"volume_Å3_per_atom": 14.86, "density_g_per_cm3": 4.87, "formation_energy_eV_per_atom": -0.567, "band_gap_eV": 0.44, "least_direct_gap_eV": 0.58, "magnetic_order": "antiferromagnetic", "net_spin_moment_μB_per_formula_unit": 0.0, "largest_atomic_spin_moment_μB": 1.96}, "measured": ["Measured at an unlisted temperature: a = 9.401 Å (Lundqvist and Westgren, Zeitschrift für anorganische und allgemeine Chemie, 1938; COD 1011005). Cells that old were often given in kX units, and so may be 0.2% too short. The relaxed volume is 0.2% larger. In the measured cell, the relaxed fractional coordinates put every atom within 0.03 Å of its measured place."], "notes_on_the_results": {"notes": ["Relaxed Co₃S₄: space group Fd-3m, 14 atoms in the primitive cell, 14.86 Å³ per atom, 4.87 g/cm³", "Neighbours: Co1 has 4 S at 2.22 Å [CoS₄ tetrahedron]. Co2 has 6 S at 2.25 Å [CoS₆ octahedron, angles 84 to 96°]. S has 4 Co (1 at 2.22 and 3 at 2.25 Å). The shortest Co–Co distance is 3.33 Å.", "Formation energy: −0.567 eV per atom, from ferromagnetic fcc Co (space group Fm-3m; r²SCAN+D4 puts this form 26 meV per atom lower than hcp Co) and orthorhombic S₈ (space group Fddd).", "Magnetism: antiferromagnetic, with no net moment. Spins are opposed in all of the Co1–Co1 pairs at 4.07 Å. The spins form alternating (100) layers, 2.4 Å apart. The moments within atomic spheres, whose radii are about 0.4 of each atom's shortest bond and so grow with it, are Co1 ±1.96 μB.", "This is the lowest state found from 16 collinear starts. On the structure relaxed from parallel spins, rougher runs with fewer k-points give the states these energies in meV per magnetic atom, by the share of Co1–Co1 pairs that are opposed: this order (all at 4.09 Å), −132; half at 4.09 Å, −84; parallel, 0; no moments, +678. With each relaxed and with the full k-points, this state lies 140 meV per magnetic atom below parallel spins. In the list, the states at 0 and +678 are metals. The atoms that count as magnetic here are 1/3 of the Co.", "Band gap (r²SCAN+D4): 0.44 eV, indirect, from L to a point near k = (1, 0.08, 0.08). The least direct gap is 0.58 eV, at W. Here k is in the reciprocal axes of the conventional cell."]}, "run_times": {"this_calculation": ["r²SCAN+D4 single point, 15 runs (14 atoms): from 5 s (6×6×6 k-mesh, light settings) to 24 s (5×5×5 k-mesh, spin-polarised, light settings) on 4 vCPUs, summing to 3.5 min.", "r²SCAN+D4 single point, 5 runs (spin-polarised, light settings): from 7 s (14 atoms, 6×6×6 k-mesh) to 20 s (28 atoms, 108 k-points) on 16 vCPUs, summing to 75 s.", "r²SCAN+D4 relaxation, 3 runs (14 atoms): from 5 s (6×6×6 k-mesh, 5 steps) to 7 s (5×5×5 k-mesh, spin-polarised, 5 steps) on 16 vCPUs (AMD EPYC), summing to 19 s.", "r²SCAN+D4 single point with band energies (14 atoms, 6×6×6 k-mesh, bands at 29 k-points, spin-polarised): 9 s on 16 vCPUs (AMD EPYC).", "r²SCAN+D4 single point with band energies, 2 runs (14 atoms, 6×6×6 k-mesh, spin-polarised): 24 s (bands at 10 k-points) and 28 s (bands at 15 k-points) on 4 vCPUs (Intel Xeon).", "Together these used 45 vCPU-minutes."]}}